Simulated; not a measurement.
{"formula": "CsOs(PO4)2", "space_group": "P-3", "property": "orbital make-up of the electronic states", "method": {"name": "r²SCAN, with Löwdin's projections of the states", "program": "our DFT code", "known_error": "In our tests on 61 crystals, our DFT code and VASP agreed within 0.05 eV on a centre and 1 point on a share nine times in ten, but another choice of orbitals often changes a share by 10 to 60% of itself, and typically moves a centre by 0.1 eV, or by 0.3 for an early metal's d and 0.7 for a metal's p."}, "notes": ["Our DFT code projects the states on free atoms' orbitals, made orthogonal by Löwdin's method, and our own script averages over energy, so counts and shares are approximate.", "A shell's centre is the mean energy of the middle 80% of its filled states, over all its element's atoms, and its marks are the means around their 10% and 90% points. Its count includes its share of the bonds, so a formally empty shell has one too.", "What a shell has below the lowest energy that is counted, as in the 2s bands of N, O and F, is left out, so its count can be short.", "Energies are from the valence-band top, and states are counted down to −12 eV, or −17 for Cs 5p. A shell may have gaps between its marks, so its centre is a mean and needn't be a level. Weight in a distant band can pull a mark far out, and the centre too.", "The shares of the highest filled and the lowest empty state are means over any states that are degenerate with them. Those within 0.3 eV can differ, since a flatter band nearby can outweigh that state.", "The rest of the states lies in shells that aren't named, such as most elements' outer s, or in no orbital, as between the atoms. Most metals' empty p shells aren't projected on, so their neighbours' counts and shares take in part of that weight.", "The empty d shell of Cs isn't projected on, so the other atoms' shares take in part of that weight.", "These states are calculated without spin–orbit coupling, which would split Cs 5p and Os 5d.", "The remaining notes are on the crystal's structure and ground state.", "With spin–orbit coupling a gap in r²SCAN is usually too narrow, so it needn't be nearer the real one than the gap without.", "The magnetic orders were compared without spin–orbit coupling, which is strong on Os, and can change which is lowest.", "r²SCAN can choose the wrong magnetic order, or give one to a crystal that really has none."], "caution": "The crystal's structure or ground state is in some doubt; see the notes after the results.", "values": {"filled_shells": {"Cs 5p": {"electrons_per_atom": 6.0, "centre_eV": -6.2, "lower_mark_eV": -6.5, "upper_mark_eV": -5.2}, "Os 5d": {"electrons_per_atom": 5.3, "centre_eV": -4.61, "lower_mark_eV": -9.3, "upper_mark_eV": -0.4}, "P 3p": {"electrons_per_atom": 1.1, "centre_eV": -6.03, "lower_mark_eV": -8.8, "upper_mark_eV": -2.4}, "O 2p": {"electrons_per_atom": 5.0, "centre_eV": -3.95, "lower_mark_eV": -8.2, "upper_mark_eV": -1.3}}, "shares_within_0.3_eV_of_the_valence_band_top_percent": {"O 2p": 57, "Os 5d": 40, "P 3p": 1, "the rest": 2}, "shares_within_0.3_eV_of_the_conduction_band_bottom_percent": {"Os 5d": 67, "O 2p": 28, "P 3p": 2, "the rest": 4}, "shares_of_the_highest_filled_state_percent": {"O 2p": 60, "Os 5d": 38, "the rest": 2}, "shares_of_the_lowest_empty_state_percent": {"Os 5d": 72, "O 2p": 21, "P 3p": 3, "the rest": 4}}, "structure": {"cell": {"a": 4.87, "c": 9.174}, "sites": [["Cs", "1a", 0, 0, 0], ["Os", "1b", 0, 0, 0.5], ["P", "2d", "1/3", "2/3", 0.3138], ["O", "2d", "1/3", "2/3", 0.1524], ["O", "6g", 0.0598, 0.3491, 0.3763]], "relaxed_in": "r²SCAN", "starting_structure": "a calculated one, made by putting other elements into a structure from the Materials Project or the Crystallography Open Database and relaxing it with the learned potential PET-OMat"}, "ground_state": {"method": "r²SCAN", "program": "our DFT code", "energy_above_hull_meV_per_atom": 0, "magnetic_order": "antiferromagnetic"}, "notes_on_the_results": {"notes": ["The highest energy at which Cs 5p holds most of the states is −5.99 eV, with no empty range between that and the next filled states.", "The remaining notes are on the crystal's structure and ground state.", "A non-collinear magnetic order, of which none was calculated, is likely to be lower.", "In its magnetic order, a distortion shifts atoms by up to 0.01 Å, which is averaged out in the structure that is given.", "Without a U, the gap in r²SCAN of a compound with moments on an open d shell can be several times too narrow."]}, "run_times": {"this_property": ["Our DFT code, r²SCAN single point with density of states (24 atoms, 72 k-points, 576-point k-mesh for the density of states, spin-polarised): 2.3 min on 16 vCPUs (Intel Xeon)."]}}